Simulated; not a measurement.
{"formula": "Ru3CuAl4", "space_group": "Pmmm", "property": "relaxed structure and formation energy", "method": {"name": "r²SCAN", "program": "dft", "known_error": "On alloys and other crystals with few anions or none in our tests, it missed measured formation enthalpies by 0.05 eV per atom and volumes by 1.5% on average. Its competing phases and elements may have used any of our builds. Put on one zero, their energies agreed within 0.13 meV per atom in nine of ten, but about one magnetic run in fifty ended in another state."}, "notes": ["A learned potential took the relaxation's first steps, and DFT finished it. No distortion of lower symmetry was looked for, except any that an order of spins or orbitals brings, so the crystal may be unstable against one.", "The hull is built from a list of measured and predicted phases of these elements, in the same method. Most of those were relaxed by a learned potential and then loosely by DFT, which in a few left the potential's cell as it was.", "In our tests the cohesive energies of 22 transition metals missed by 0.4 eV per atom on average, and a compound carries its elements' errors in proportion.", "The states at the Fermi level are averaged over about 0.1 eV.", "A label such as Ru1 counts that element's sites, in the structure's order.", "The formation energy is relative to hcp Ru, fcc Cu and fcc Al.", "Our list of phases has no other structure of this formula, so none was compared."], "structure": {"cell": {"a": 3.056, "b": 4.132, "c": 8.334}, "sites": [["Ru", "1a", 0, 0, 0], ["Ru", "2r", 0, 0.5, 0.2651], ["Cu", "1c", 0, 0, 0.5], ["Al", "1f", 0.5, 0.5, 0], ["Al", "1h", 0.5, 0.5, 0.5], ["Al", "2s", 0.5, 0, 0.2404]], "relaxed_in": "r²SCAN", "before_relaxation": {"source": "a calculated one from the Alexandria database", "space_group": "Pmmm", "cell": {"a": 3.09, "b": 4.157, "c": 8.418}, "sites": [["Ru", "1a", 0, 0, 0], ["Ru", "2r", 0, 0.5, 0.2661], ["Cu", "1c", 0, 0, 0.5], ["Al", "1f", 0.5, 0.5, 0], ["Al", "1h", 0.5, 0.5, 0.5], ["Al", "2s", 0.5, 0, 0.2391]]}}, "values": {"formation_energy_eV_per_atom": -0.693, "energy_above_hull_meV_per_atom": 0, "cohesive_energy_eV_per_atom": 5.34, "band_gap_eV": 0.0, "states_at_fermi_level_per_eV_per_atom": 0.23, "unenhanced_sommerfeld_coefficient_mJ_per_K2_per_mol_of_atoms": 0.53, "density_g_per_cm3": 7.49, "volume_Å3_per_atom": 13.16, "magnetic_order": "none", "dimensions_of_bonding": 3, "is_polar": false, "nearest_neighbours_Å": {"Ru–Al": 2.48, "Cu–Al": 2.57}, "neighbours": {"Ru1": "8 Al (4 at 2.52 and 4 at 2.57 Å) and 6 Ru (4 at 3.03 and 2 at 3.06 Å)", "Ru2": "8 Al (2 at 2.48, 4 at 2.58 and 2 at 2.69 Å), 2 Cu at 2.85 Å and 4 Ru (2 at 3.03 and 2 at 3.06 Å)", "Cu": "8 Al (4 at 2.57 and 4 at 2.65 Å), 4 Ru at 2.85 Å and 2 Cu at 3.06 Å", "Al1": "8 Ru (4 at 2.57 and 4 at 2.69 Å) and 6 Al (4 at 2.88 and 2 at 3.06 Å)", "Al2": "4 Ru at 2.48 Å, 4 Cu at 2.57 Å and 6 Al (4 at 2.99 and 2 at 3.06 Å)", "Al3": "6 Ru (2 at 2.52 and 4 at 2.58 Å), 2 Cu at 2.65 Å and 6 Al (2 at 2.88, 2 at 2.99 and 2 at 3.06 Å)"}, "lowest_mixture_of_other_formulas": [{"formula": "Ru2CuAl3", "space_group": "Cmmm", "share_of_atoms": 0.5, "formation_energy_eV_per_atom": -0.665, "structure_is_from": "Alexandria"}, {"formula": "Ru5CuAl6", "space_group": "Immm", "share_of_atoms": 0.5, "formation_energy_eV_per_atom": -0.708, "structure_is_from": "Alexandria"}], "energy_above_that_mixture_meV_per_atom": -7}, "notes_on_the_results": {"notes": ["The relaxed crystal is itself among the listed phases, one from Alexandria.", "No lower state came from starting with parallel spins."]}, "run_times": {"relaxation_and_ground_state": ["The learned potential PET-MAD, first guess at the structure, which DFT may not use (8 atoms): 12 s on 4 vCPUs (AMD EPYC).", "r²SCAN single point, 5 runs (8 atoms): from 7 s (288 k-points, light settings) to 19 s (288 k-points, spin-polarised, light settings) on 4 vCPUs, summing to 65 s.", "r²SCAN relaxation, 2 runs (8 atoms): 7 s (378 k-points, 5 steps) and 10 s (768 k-points, 4 steps) on 16 vCPUs (AMD EPYC).", "r²SCAN single point with band energies (8 atoms, 420 k-points, bands at 353 k-points): 8 s on 16 vCPUs (AMD EPYC).", "Together these used 12 vCPU-minutes."]}}